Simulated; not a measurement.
{"formula": "NaH6TeO6F", "space_group": "R3", "property": "band gap", "method": {"name": "HSE06, without phonons or spin–orbit coupling, but for the values that name the coupling", "program": "dft"}, "notes": ["HSE06's band edges were sought on its k-mesh, at points where the ground state's bands lie at or near their edges, and where its own levels pointed to a narrower gap. So a place that symmetry doesn't fix is usually taken from those bands, and is only rough.", "The change that spin–orbit coupling makes to the gap is from HSE06 made self-consistent with it.", "Coordinates of k are in the reciprocal axes of the conventional cell."], "values": {"band_gap_eV": 6.01, "gap_type": "indirect", "valence_top_at": "near k = (0.57, −0.42, 0.96)", "conduction_bottom_at": "Γ", "least_direct_gap_eV": 6.2, "least_direct_gap_at": "Γ", "band_gap_with_spin_orbit_eV": 6.01, "least_direct_gap_with_spin_orbit_eV": 6.2}, "structure": {"cell": {"a": 5.929, "c": 13.414}, "sites": [["Na", "3a", 0, 0, 0], ["H", "9b", 0.016, 0.5404, 0.8991], ["H", "9b", 0.1091, 0.4097, 0.463], ["Te", "3a", 0, 0, 0.3715], ["O", "9b", 0.0208, 0.7391, 0.2938], ["O", "9b", 0.0978, 0.3748, 0.1196], ["F", "3a", 0, 0, 0.8214]], "relaxed_in": "r²SCAN+rVV10", "starting_structure": "a calculated one from the Materials Project"}, "ground_state": {"method": "r²SCAN+rVV10", "program": "dft", "energy_above_hull_meV_per_atom": 0, "band_gap_eV": 4.67, "band_gap_with_spin_orbit_eV": 4.68, "magnetic_order": "none"}, "notes_on_the_results": {"on_the_method": {"known_error": "In our tests on 19 crystals other than halides to which it gave over 6 eV, HSE06 missed the measured gap, mostly an edge of absorption, by 0.65 eV on average, and was usually too narrow."}}, "run_times": {"this_property": ["HSE06 single point with band energies, 2 runs (15 atoms): 14 s (3×3×3 k-mesh, bands at 1 k-point) and 21 s (50 k-points, bands at 3 k-points) on 16 vCPUs (AMD EPYC).", "HSE06+SOC single point with band energies (15 atoms, 3×3×3 k-mesh, bands at 1 k-point): 66 s on 16 vCPUs (AMD EPYC).", "Together these used 27 vCPU-minutes."]}}